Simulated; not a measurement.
{"fragment": "N(CH3)2", "formula": "C2H6N", "face": "Al₃Sc(111)", "about": "Part of a network of reactions for the thermal atomic layer deposition of Al3Sc on itself. The slab was cut from the crystal at rev-vdW-DF2's lattice (a = 4.094 Å), and is 7.3 Å thick, with its lowest 50% of atoms held and Al and Sc outermost. In rev-vdW-DF2 it had the lowest surface energy of 9 endings of 5 low-index faces that aren't polar, each in its smallest cell, at chemical potentials midway between those of the film's equilibria with its two neighbouring solids. In rev-vdW-DF2's tests of this slab with Cl, CO and an adatom, a finer k-mesh than the energies' moved an energy of adsorption by up to 0.03 eV (2.3%), a wider cell (where the site was the same) by 0.04 eV (2.8%), and more held layers by 0.11 eV (7.6%), where the percentages are of those energies' mean size.", "method": "Plane-wave PAW DFT. rev-vdW-DF2 made the structures and vibrations, from starts that learned potentials proposed, and r²SCAN+rVV10, optB88-vdW and RPBE are single points on those structures. optB88-vdW is close kin to rev-vdW-DF2, so their agreement shows little, and RPBE has no dispersion, so it binds large fragments too weakly. A star marks what is adsorbed. Each fragment is alone in its cell on a clean face, where a film that grows is crowded and rough. Energies are electronic, with no zero-point energy unless they say so. The slab is Al48Sc16, with its lowest 32 atoms held, in a cell of 1.16 nm² by 25 Å, with a dipole correction. Its k-mesh is 2×2 shifted for structures and 3×3 shifted for energies, which are extrapolated from a Gaussian smearing of 0.2 eV. Each energy had a search for lower electronic states. rev-vdW-DF2's also tested for a magnet, and the other methods have spin only where it found one. Free molecules and solids were relaxed in rev-vdW-DF2 too, in cells and meshes of their own, and each method has one cutoff for them and the slab. Atoms count as bonded within 1.22 times the sum of their covalent radii plus 0.1 Å, and hollows of different stacking aren't told apart. Wavenumbers are with the slab held still, so by the reduced mass the stretch of a bond to one of its atoms is too low, by up to about half where that atom is much the lighter.", "search": "The learned potential PET-MAD relaxed 112 starts, which were made by docking it at random sites. It then tried 64 changes to the lowest. Another learned potential relaxed 144 more starts. DFT relaxed 3 of the proposed structures.", "known_errors": ["Against 9 binding energies of H, O and small molecules on Ru, Rh and Ir, derived from measurements, the mean absolute error was 0.33 eV (29% of the mean size) in rev-vdW-DF2, 0.49 (43%) in r²SCAN+rVV10, 0.33 (29%) in optB88-vdW and 0.29 (25%) in RPBE. In rev-vdW-DF2, all of them were too strong. RPBE's error is mostly that of NH₃ and two alkanes, which it binds too weakly or not at all. In rev-vdW-DF2, 7 differences between them of over 0.2 eV (0.61 on average) were 25% off, and 100% had the right sign. So rev-vdW-DF2 missed our pass mark (0.2 eV and 25%, with differences under 50% off and 85% right in sign). Trends between faces are barely tested. No measured case had a halogen, a precursor or a large ligand, or was on Mo or a compound.", "A random 75 early fragments were searched again, about three times as hard and from another seed. In rev-vdW-DF2 that found a state over 0.1 eV lower (3% of a mean formation energy) in 6 of them, by at most 0.8 eV. The larger ones among them had had about 50 to 65 starts on PET-MAD, where later ones have 112."], "first_starts_that_became_something_else_on_PET-MAD": {"CH3NCH2* + H*": 14}, "formation_energy_eV": {"reaction": "2 CH4(g) + NH3(g) → N(CH3)2* + 2.5 H2(g)", "rev-vdW-DF2": 1.1, "r²SCAN+rVV10": 1.32, "optB88-vdW": 1.0, "RPBE": 2.19, "range": "1.19 eV, 85% of their mean size (0.32 eV without RPBE)", "signs": "agree"}, "in_rev-vdW-DF2": {"bonded": "N to 1 Al and 1 Sc", "bonds_to_the_slab_Å": {"N5–Al(s)": [2.0], "N5–Sc(s)": [2.31]}, "own_bonds_Å": {"C1–H2": 1.1, "C1–H3": 1.11, "C1–H4": 1.1, "C1–N5": 1.48, "N5–C6": 1.48, "C6–H7": 1.11, "C6–H8": 1.1, "C6–H9": 1.1}, "bader_charge_e": -0.86, "bader_charges_e": {"C1": 0.29, "H2": -0.03, "H3": -0.0, "H4": 0.0, "N5": -1.38, "C6": 0.29, "H7": -0.0, "H8": 0.0, "H9": -0.04}, "work_function_eV": {"clean": 4.43, "with_it": 4.01}, "d_band_centre_of_the_bonded_atoms_when_clean_eV": 1.95, "largest_move_of_a_slab_atom_Å": 0.3, "wavenumbers_cm-1": "91 114 115 183 209 254 267 363 492 880 1005 1065 1068 1114 1177 1383 1396 1411 1419 1431 1446 2868 2875 2920 2931 2940 2959", "structure_Å": "C1 0.00 0.00 2.66; H2 0.89 0.39 2.15; H3 -0.42 0.82 3.27; H4 0.33 -0.80 3.34; N5 -1.01 -0.52 1.71; C6 -2.11 -1.00 2.56; H7 -2.45 -0.20 3.25; H8 -1.80 -1.87 3.17; H9 -2.99 -1.31 1.98; Sc(s) -0.16 -1.84 0.01; Al(s) -1.56 0.69 0.21"}, "run_times": ["a search for a fragment's poses with the learned potential PET-MAD (73 atoms): 605 s on 16 vCPUs (AMD EPYC).", "relaxations with a learned potential, and not DFT (73 atoms): 29 s on one shared H100.", "rev-vdW-DF2 relaxation of a slab, 4 runs (64 to 73 atoms): 17 to 184 s each on 16 vCPUs (AMD EPYC).", "rev-vdW-DF2 single point on a slab, with a search for lower electronic states, 3 runs (64 to 73 atoms): 14 to 195 s each on 16 vCPUs (AMD EPYC).", "r²SCAN+rVV10 single point on a slab, with a search for lower electronic states, 2 runs (64 to 73 atoms): 59 to 136 s each on 16 vCPUs (AMD EPYC).", "optB88-vdW single point on a slab, with a search for lower electronic states, 2 runs (64 to 73 atoms): 23 to 45 s each on 16 vCPUs (AMD EPYC).", "RPBE single point on a slab, with a search for lower electronic states, 2 runs (64 to 73 atoms): 12 to 30 s each on 16 vCPUs (AMD EPYC).", "rev-vdW-DF2 force constants of an adsorbate by finite differences in the DFT code, 2 runs (73 atoms): 357 to 444 s each on 16 vCPUs (AMD EPYC)."]}